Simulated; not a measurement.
{"material": "Fm-3m HfN(100) on Fm-3m VH₂(110)", "family": "joints between two conductors", "design": {"substrate": "VH2", "film": "HfN", "fit": 1}, "method": "One abrupt interface between two stoichiometric slabs in vacuum, at 0 K, with the film strained to the substrate. Indices are on the axes of each space group's standard setting. Each crystal was relaxed beforehand in r²SCAN+rVV10 in VASP. The learned potential PET-MAD ranked its faces and endings, and with D3 chose the arrangement, and but for magnetic metals and some other magnets set the film's thinning and inner displacements and each slab's far face, which DFT holds as they are. r²SCAN+rVV10 in our DFT code (PAW, 480 eV, dipole correction) relaxed up to 6 Å on each side of the interface, and the same atoms of each slab alone, for up to three pairs of endings. The values are those of the pair with the highest work of separation less the cost of its two cuts, which is the potential's less what the bare slabs gain in DFT.", "check_against_measurements": {"summary": "The works were compared with published values for 30 pairs. The 6 pairs of solid elements, whose values rest on estimated surface energies, were 0.27 J/m² off (root mean square), but the 24 of a metal on a carbide, nitride or boride, mostly measured as liquid drops and then raised by 28% (the median by which the solid metals' calculated surface energies exceed their liquids' measured surface tensions), were 1.3 J/m² too high on average, and their differences hardly beat predicting none (1.15 against 1.26 J/m²). The work functions of 41 faces, nearly all of elements, were 0.31 eV off, and 0.11 eV too low on average. Works between other compounds, and the distance, are unchecked. About a fifth of the library was added after this comparison: most of its magnets, ordered alloys and semimetals, every crystal of over 24 atoms, and those with Pr, Nd or a noble gas.", "properties": {"work of separation": {"bar": "missed, with an error in a change of 1.18 J/m², against a bar of 0.45 and 1.44 for predicting no change", "least_change_taken_as_resolved": "1.45 J/m²"}, "contact potential": {"bar": "missed, with an error in a change of 0.41 eV, against a bar of 0.30 and 0.82 for predicting no change", "least_change_taken_as_resolved": "0.45 eV"}}}, "warnings": ["VH₂ is taken to have no magnetic order, and so has no spin here, whether or not r²SCAN would give it a moment.", "Nothing tests how far the two crystals would react in time, or whether this interface could be grown. Other faces, endings or oxygen contents can give very different values."], "substrate": {"formula": "VH2", "space_group": "Fm-3m", "lattice_lengths_A": [4.182, 4.182, 4.182], "face": "(110)", "cells_in_the_ending": 1, "outer_planes_before_relaxing": "VH₂, VH₂ at 1.5 Å, VH₂ at 3.0 Å", "on_the_relaxed_bare_face": "each element's outermost atom lies at a depth of 0.0 Å for H and 0.4 Å for V", "bare_work_function_eV": 3.93}, "film": {"formula": "HfN", "space_group": "Fm-3m", "lattice_lengths_A": [4.514, 4.514, 4.514], "face": "(100)", "cells_in_the_ending": 1, "outer_planes_before_relaxing": "HfN, HfN at 2.3 Å", "on_the_relaxed_bare_face": "each element's outermost atom lies at a depth of 0.0 Å for N and 0.2 Å for Hf", "note": "The lattice lengths are the unstrained crystal's, and the bare levels the strained film's.", "bare_work_function_eV": 2.19}, "fit": "6 cells of HfN(100) on 5 of VH₂(110), with [01-3] along [1-11], in 61.8 Å² and 177 atoms; the film is strained by +3.6% and −2.4% in the plane and +0.0% along its normal", "values": {"work_of_separation_J_per_m2": 2.56, "shortest_distance_across_A": 2.01, "contact_potential_eV": -1.74}, "standard_errors": {}, "definitions": {"work_of_separation_J_per_m2": "The energy to part the interface into two relaxed slabs, with the film still strained.", "shortest_distance_across_A": "The shortest distance between an atom of the substrate and one of the film.", "contact_potential_eV": "The film's work function less the substrate's, on the bare faces that join."}, "search": ["the learned potential PET-MAD, with D3's dispersion, relaxed 32 placings, and has a work of separation of 2.36 J/m² for this one", "VH₂ ends, before relaxing and in one cell of its face, in VH₂, VH₂ at 1.5 Å, VH₂ at 3.0 Å", "HfN ends, before relaxing and in one cell of its face, in HfN, HfN at 2.3 Å"], "other_endings": [], "bonding": "shortest distance across 2.01 Å (Hf–H, the film's atom first); contacts within 1.17 times their covalent radii and 0.7 Å of both atoms' shortest: Hf–H 12.9 per nm² at 2.01–2.32 Å, N–V 6.5 per nm² at 2.11–2.17 Å, Hf–V 8.1 per nm² at 2.72–2.78 Å", "structure": {"cell_A": [[-5.914, 4.182, 0.0], [-2.957, -8.364, 0.0], [0.0, 0.0, 35.84]], "symbols": "V H H V H H V H H V H H V H H V H H V H H V H H V H H V H H V H H V H H V H H V H H V H H V H H V H H V H H V H H V H H V H H V H H V H H V H H V H H V H H V H H V H H V H H V H H V H H V H H V H H V H H V H H Hf N Hf N Hf N Hf N Hf N Hf N Hf N Hf N Hf N Hf N Hf N Hf N Hf N Hf N Hf N Hf N Hf N Hf N Hf N Hf N Hf N Hf N Hf N Hf N Hf N Hf N Hf N Hf N Hf N Hf N Hf N Hf N Hf N Hf N Hf N Hf N", "substrate_atoms": 105, "positions_from_the_learned_potential_A": [[-5.9, -4.19, 7.17], [-4.43, -3.18, 6.75], [-4.42, -1.02, 6.75], [-4.44, -2.09, 8.24], [-5.92, -1.15, 8.39], [-5.91, -3.04, 8.39], [-5.92, -4.18, 9.78], [-4.44, -3.12, 9.77], [-4.44, -1.07, 9.77], [-4.44, -2.09, 11.23], [-5.91, -1.05, 11.23], [-5.91, -3.14, 11.23], [-5.94, -4.16, 12.72], [-4.46, -3.14, 12.7], [-4.41, -1.04, 12.71], [-4.44, -2.09, 14.26], [-5.88, -1.07, 14.11], [-5.96, -3.15, 14.15], [-6.44, -4.71, 15.76], [-5.05, -3.18, 15.73], [-3.75, -1.01, 15.73], [-5.9, -0.01, 7.17], [-4.43, 1.0, 6.75], [-7.38, -5.2, 6.75], [-4.44, 2.09, 8.24], [-5.92, 3.03, 8.39], [-5.91, 1.14, 8.39], [-5.92, 0.0, 9.78], [-4.44, 1.06, 9.77], [-4.44, 3.12, 9.77], [-4.44, 2.09, 11.23], [-5.91, 3.14, 11.23], [-5.91, 1.05, 11.23], [-5.92, 0.03, 12.73], [-4.41, 1.01, 12.69], [-4.43, 3.09, 12.7], [-4.47, 1.91, 14.24], [-5.91, 2.88, 13.93], [-5.97, 0.89, 14.36], [-5.43, -0.42, 15.67], [-4.29, 0.93, 15.74], [-5.02, 2.83, 15.86], [-2.95, -4.19, 7.17], [-1.47, -3.18, 6.75], [-1.47, -1.02, 6.75], [-1.48, -2.09, 8.24], [-2.96, -1.15, 8.39], [-2.96, -3.04, 8.39], [-2.96, -4.18, 9.78], [-1.48, -3.12, 9.77], [-1.48, -1.07, 9.77], [-1.48, -2.09, 11.23], [-2.96, -1.05, 11.23], [-2.96, -3.14, 11.23], [-2.95, -4.19, 12.72], [-1.48, -3.15, 12.73], [-1.48, -1.07, 12.7], [-1.52, -2.13, 14.22], [-2.89, -1.01, 14.16], [-2.99, -3.12, 14.13], [-3.41, -3.83, 15.67], [-1.88, -3.01, 15.9], [-1.34, -0.97, 15.72], [-2.95, -0.01, 7.17], [-1.47, 1.0, 6.75], [-4.42, -5.2, 6.75], [-4.44, -6.27, 8.24], [-5.92, -5.33, 8.39], [-2.96, 1.14, 8.39], [-2.96, 0.0, 9.78], [-4.44, -7.3, 9.77], [-4.44, -5.25, 9.77], [-4.44, -6.27, 11.23], [-5.91, -5.23, 11.23], [-2.96, 1.05, 11.23], [-2.93, -0.02, 12.72], [-4.44, -7.28, 12.7], [-4.45, -5.19, 12.68], [-4.4, -6.1, 14.23], [-6.0, -5.29, 14.11], [-2.86, 1.09, 14.11], [-2.39, 0.49, 15.75], [-3.83, -7.01, 15.84], [-4.57, -5.15, 15.74], [-5.9, 4.17, 7.17], [-7.38, -3.18, 6.75], [-7.38, -1.02, 6.75], [-7.39, -2.09, 8.24], [-2.96, -5.33, 8.39], [-2.96, -7.22, 8.39], [-0.0, 0.0, 9.78], [-7.39, -3.12, 9.77], [-7.39, -1.07, 9.77], [-7.39, -2.09, 11.23], [-2.96, -5.23, 11.23], [-2.96, -7.32, 11.23], [-5.91, 4.18, 12.65], [-7.39, -3.11, 12.69], [-7.39, -1.02, 12.71], [-7.36, -2.04, 14.19], [-2.91, -5.08, 14.33], [-2.96, -7.06, 13.91], [-8.83, -4.17, 15.04], [-7.45, -3.21, 15.7], [-7.09, -1.03, 15.83], [-2.17, 0.66, 28.9], [-5.87, 4.15, 29.09], [-5.87, 4.15, 26.74], [-2.18, 0.66, 26.77], [-2.18, 0.66, 24.5], [-5.87, 4.15, 24.5], [-5.88, 4.15, 22.26], [-2.18, 0.66, 22.24], [-2.19, 0.65, 19.98], [-5.87, 4.15, 19.96], [-5.88, 4.15, 17.72], [-2.21, 0.62, 17.79], [-3.65, -3.52, 28.9], [-7.35, -0.03, 29.09], [-7.35, -0.04, 26.74], [-3.65, -3.52, 26.77], [-3.66, -3.52, 24.5], [-7.35, -0.03, 24.5], [-7.35, -0.04, 22.26], [-3.66, -3.52, 22.24], [-3.65, -3.53, 19.97], [-7.35, -0.04, 19.95], [-7.36, -0.05, 17.69], [-3.64, -3.57, 17.76], [-5.13, -0.73, 28.9], [-2.91, -1.43, 29.09], [-2.91, -1.43, 26.74], [-5.13, -0.73, 26.77], [-5.13, -0.73, 24.5], [-2.92, -1.43, 24.5], [-2.92, -1.43, 22.25], [-5.13, -0.73, 22.23], [-5.14, -0.73, 19.96], [-2.93, -1.44, 19.91], [-2.9, -1.48, 17.59], [-5.16, -0.69, 17.74], [-6.61, 2.06, 28.9], [-4.39, 1.36, 29.09], [-4.39, 1.36, 26.74], [-6.61, 2.06, 26.77], [-6.61, 2.06, 24.5], [-4.4, 1.36, 24.5], [-4.4, 1.36, 22.25], [-6.61, 2.05, 22.28], [-6.63, 2.06, 20.04], [-4.4, 1.36, 19.95], [-4.42, 1.41, 17.69], [-6.62, 2.07, 17.91], [-6.61, -4.91, 28.9], [-4.39, -5.61, 29.09], [-4.39, -5.61, 26.74], [-6.61, -4.91, 26.77], [-6.61, -4.91, 24.5], [-4.4, -5.61, 24.5], [-4.4, -5.61, 22.25], [-6.61, -4.92, 22.25], [-6.6, -4.91, 19.98], [-4.4, -5.62, 19.94], [-4.38, -5.67, 17.68], [-6.59, -4.87, 17.8], [-8.09, -2.13, 28.9], [-5.87, -2.82, 29.09], [-5.87, -2.82, 26.74], [-8.09, -2.13, 26.77], [-8.09, -2.13, 24.5], [-5.87, -2.82, 24.5], [-5.87, -2.82, 22.25], [-8.09, -2.13, 22.28], [-8.09, -2.13, 20.04], [-5.86, -2.82, 19.93], [-5.86, -2.79, 17.65], [-8.08, -2.14, 17.92]], "relaxed_positions_A": [[-5.9, -4.19, 7.17], [-4.43, -3.18, 6.75], [-4.42, -1.02, 6.75], [-4.44, -2.09, 8.24], [-5.92, -1.15, 8.39], [-5.91, -3.04, 8.39], [-5.92, -4.18, 9.78], [-4.44, -3.12, 9.77], [-4.44, -1.07, 9.77], [-4.44, -2.09, 11.23], [-5.91, -1.05, 11.23], [-5.91, -3.14, 11.23], [-5.95, -4.18, 12.71], [-4.47, -3.12, 12.75], [-4.4, -1.07, 12.76], [-4.43, -2.1, 14.41], [-5.88, -1.07, 14.16], [-5.97, -3.22, 14.23], [-6.46, -4.6, 15.75], [-5.02, -3.18, 15.83], [-3.83, -1.02, 15.83], [-5.9, -0.01, 7.17], [-4.43, 1.0, 6.75], [-7.38, -5.2, 6.75], [-4.44, 2.09, 8.24], [-5.92, 3.03, 8.39], [-5.91, 1.14, 8.39], [-5.92, 0.0, 9.78], [-4.44, 1.06, 9.77], [-4.44, 3.12, 9.77], [-4.44, 2.09, 11.23], [-5.91, 3.14, 11.23], [-5.91, 1.05, 11.23], [-5.91, 0.0, 12.73], [-4.42, 1.02, 12.72], [-4.44, 3.09, 12.71], [-4.5, 1.95, 14.27], [-5.94, 2.88, 13.9], [-5.97, 0.9, 14.37], [-5.51, -0.36, 15.72], [-4.28, 0.92, 15.75], [-5.0, 2.8, 15.88], [-2.95, -4.19, 7.17], [-1.47, -3.18, 6.75], [-1.47, -1.02, 6.75], [-1.48, -2.09, 8.24], [-2.96, -1.15, 8.39], [-2.96, -3.04, 8.39], [-2.96, -4.18, 9.78], [-1.48, -3.12, 9.77], [-1.48, -1.07, 9.77], [-1.48, -2.09, 11.23], [-2.96, -1.05, 11.23], [-2.96, -3.14, 11.23], [-2.96, -4.19, 12.73], [-1.47, -3.14, 12.73], [-1.49, -1.08, 12.71], [-1.54, -2.14, 14.22], [-2.9, -0.97, 14.23], [-2.98, -3.13, 14.16], [-3.33, -3.85, 15.73], [-1.74, -3.07, 15.93], [-1.32, -1.01, 15.8], [-2.95, -0.01, 7.17], [-1.47, 1.0, 6.75], [-4.42, -5.2, 6.75], [-4.44, -6.27, 8.24], [-5.92, -5.33, 8.39], [-2.96, 1.14, 8.39], [-2.96, 0.0, 9.78], [-4.44, -7.3, 9.77], [-4.44, -5.25, 9.77], [-4.44, -6.27, 11.23], [-5.91, -5.23, 11.23], [-2.96, 1.05, 11.23], [-2.92, -0.0, 12.71], [-4.43, -7.27, 12.71], [-4.45, -5.21, 12.72], [-4.37, -6.14, 14.26], [-5.99, -5.29, 14.15], [-2.87, 1.1, 14.15], [-2.38, 0.41, 15.75], [-3.85, -6.99, 15.88], [-4.57, -5.12, 15.75], [-5.9, 4.17, 7.17], [-7.38, -3.18, 6.75], [-7.38, -1.02, 6.75], [-7.39, -2.09, 8.24], [-2.96, -5.33, 8.39], [-2.96, -7.22, 8.39], [-0.0, 0.0, 9.78], [-7.39, -3.12, 9.77], [-7.39, -1.07, 9.77], [-7.39, -2.09, 11.23], [-2.96, -5.23, 11.23], [-2.96, -7.32, 11.23], [-5.91, 4.18, 12.62], [-7.38, -3.1, 12.71], [-7.39, -1.04, 12.73], [-7.33, -2.04, 14.22], [-2.9, -5.09, 14.36], [-2.92, -7.06, 13.9], [-8.86, -4.19, 15.01], [-7.53, -3.18, 15.8], [-7.16, -1.05, 15.89], [-2.19, 0.68, 28.98], [-5.89, 4.17, 29.18], [-5.89, 4.16, 26.83], [-2.19, 0.68, 26.85], [-2.2, 0.68, 24.58], [-5.89, 4.17, 24.58], [-5.89, 4.17, 22.3], [-2.2, 0.69, 22.33], [-2.21, 0.67, 20.04], [-5.9, 4.17, 20.02], [-5.89, 4.17, 17.78], [-2.27, 0.64, 17.85], [-3.67, -3.5, 28.98], [-7.37, -0.01, 29.18], [-7.37, -0.02, 26.83], [-3.67, -3.5, 26.85], [-3.68, -3.5, 24.58], [-7.37, -0.02, 24.58], [-7.37, -0.02, 22.31], [-3.68, -3.5, 22.33], [-3.67, -3.51, 20.04], [-7.37, -0.01, 20.03], [-7.38, -0.02, 17.75], [-3.67, -3.54, 17.84], [-5.15, -0.71, 28.98], [-2.93, -1.41, 29.18], [-2.93, -1.41, 26.83], [-5.15, -0.71, 26.85], [-5.15, -0.71, 24.58], [-2.94, -1.41, 24.58], [-2.94, -1.41, 22.3], [-5.15, -0.71, 22.33], [-5.16, -0.7, 20.03], [-2.96, -1.41, 19.96], [-2.91, -1.47, 17.65], [-5.16, -0.67, 17.84], [-6.63, 2.08, 28.98], [-4.41, 1.38, 29.18], [-4.41, 1.38, 26.83], [-6.63, 2.07, 26.85], [-6.63, 2.07, 24.58], [-4.41, 1.38, 24.58], [-4.42, 1.38, 22.3], [-6.64, 2.07, 22.38], [-6.63, 2.08, 20.12], [-4.4, 1.39, 19.99], [-4.45, 1.43, 17.68], [-6.64, 2.09, 17.97], [-6.63, -4.89, 28.98], [-4.41, -5.59, 29.18], [-4.41, -5.59, 26.83], [-6.63, -4.9, 26.85], [-6.63, -4.89, 24.58], [-4.41, -5.59, 24.58], [-4.41, -5.59, 22.3], [-6.63, -4.9, 22.33], [-6.62, -4.88, 20.04], [-4.43, -5.6, 19.99], [-4.39, -5.65, 17.68], [-6.57, -4.85, 17.85], [-8.11, -2.11, 28.98], [-5.89, -2.8, 29.18], [-5.89, -2.81, 26.83], [-8.11, -2.11, 26.85], [-8.11, -2.11, 24.58], [-5.89, -2.8, 24.58], [-5.89, -2.8, 22.29], [-8.11, -2.11, 22.38], [-8.11, -2.11, 20.12], [-5.87, -2.8, 19.96], [-5.92, -2.74, 17.66], [-8.11, -2.12, 17.97]], "largest_force_eV_per_A": 0.069}, "run_times": ["structure search with the learned potential PET-MAD and D3 (177 atoms): 292 s on 16 vCPUs (Intel Xeon).", "r²SCAN+rVV10 relaxation of a slab in our DFT code, 3 runs (72 to 177 atoms): 76 to 486 s each on 16 vCPUs (Intel Xeon).", "r²SCAN+rVV10 single point of a slab in our DFT code, 3 runs (72 to 177 atoms): 141 to 757 s each on 16 vCPUs (Intel Xeon)."]}